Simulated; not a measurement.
{"formula": "Ba3LaBi2O9", "space_group": "P-3m1", "property": "relaxed structure and formation energy", "method": {"name": "r²SCAN", "program": "dft", "known_error": "On oxides and halides in our tests, it missed measured formation enthalpies by 0.07 eV per atom and volumes by 1% on average. Its competing phases and elements may have used any of our builds. Put on one zero, their energies agreed within 0.13 meV per atom in nine of ten, but about one magnetic run in fifty ended in another state."}, "notes": ["A learned potential took the relaxation's first steps, and DFT finished it. No distortion of lower symmetry was looked for, except any that an order of spins or orbitals brings, so the crystal may be unstable against one.", "The values with spin–orbit coupling rest on a further run, with no atom moved. All the others leave it out. In our tests on four compounds of Pb, formation energies lay 0.12 eV per atom below measured enthalpies on average without the coupling, and 0.03 below with it.", "The hull is built from a list of measured and predicted phases of these elements, in the same method. Most of those were relaxed by a learned potential and then loosely by DFT, which in a few left the potential's cell as it was.", "Without spin–orbit coupling, which lowers free atoms of Tl, Pb, Bi and Po, the cohesive energy is too high.", "The states at the Fermi level are averaged over about 0.1 eV.", "A label such as Ba1 counts that element's sites, in the structure's order.", "The formation energy is relative to bcc Ba, double hcp La, rhombohedral Bi and O₂ molecules.", "Our list of phases has no other structure of this formula, so none was compared."], "caution": "Some of these results are doubtful; see the notes after them.", "values": {"formation_energy_eV_per_atom": -2.349, "energy_above_hull_meV_per_atom": 49, "cohesive_energy_eV_per_atom": 5.03, "band_gap_eV": 0.0, "states_at_fermi_level_per_eV_per_atom": 0.13, "unenhanced_sommerfeld_coefficient_mJ_per_K2_per_mol_of_atoms": 0.32, "density_g_per_cm3": 7.18, "volume_Å3_per_atom": 17.16, "magnetic_order": "none", "formation_energy_with_spin_orbit_eV_per_atom": -2.288, "band_gap_with_spin_orbit_eV": 0.0, "states_at_fermi_level_with_spin_orbit_per_eV_per_atom": 0.13, "dimensions_of_bonding": 3, "is_polar": false, "nearest_neighbours_Å": {"Bi–O": 2.09, "La–O": 2.33, "Ba–O": 3.05}, "neighbours": {"Ba1": "12 O (6 at 3.09 and 6 at 3.11 Å) [BaO₁₂ cuboctahedron]", "Ba2": "12 O (3 at 3.05, 6 at 3.12 and 3 at 3.24 Å) [BaO₁₂ cuboctahedron]", "La": "6 O at 2.33 Å [LaO₆ octahedron]", "Bi": "6 O (3 at 2.09 and 3 at 2.20 Å) [BiO₆ octahedron]", "O1": "2 Bi at 2.20 Å (180° apart) and 4 Ba (2 at 3.05 and 2 at 3.11 Å)", "O2": "1 Bi at 2.09 Å, 1 La at 2.33 Å and 4 Ba (1 at 3.09, 2 at 3.12 and 1 at 3.24 Å)"}, "shortest_distances_of_other_pairs_Å": {"Ba–Bi": 3.72, "Ba–La": 3.83}, "lowest_mixture_of_other_formulas": [{"formula": "Ba2LaBiO6", "space_group": "C2/m", "share_of_atoms": 0.583, "formation_energy_eV_per_atom": -2.599, "structure_is_from": "the Materials Project"}, {"formula": "Ba10LaBi9O30", "space_group": "P-1", "share_of_atoms": 0.417, "formation_energy_eV_per_atom": -2.117, "structure_is_by_analogy": true}], "energy_above_that_mixture_meV_per_atom": 49}, "structure": {"cell": {"a": 6.229, "c": 7.658}, "sites": [["Ba", "1a", 0, 0, 0], ["Ba", "2d", "1/3", "2/3", 0.3215], ["La", "1b", 0, 0, 0.5], ["Bi", "2d", "1/3", "2/3", 0.8353], ["O", "3e", 0.5, 0, 0], ["O", "6i", 0.1738, 0.8262, 0.6797]], "relaxed_in": "r²SCAN", "before_relaxation": {"source": "a calculated one from the Alexandria database", "space_group": "P-3m1", "cell": {"a": 6.301, "c": 7.74}, "sites": [["Ba", "1a", 0, 0, 0], ["Ba", "2d", "1/3", "2/3", 0.3207], ["La", "1b", 0, 0, 0.5], ["Bi", "2d", "1/3", "2/3", 0.8336], ["O", "3e", 0.5, 0, 0], ["O", "6i", 0.1723, 0.8277, 0.6775]]}}, "notes_on_the_results": {"notes": ["Through its 12 O, Ba1 shares faces with 6 Ba, 2 La and 6 Bi, and corners with 12 Ba. Through its 12 O, Ba2 shares faces with 6 Ba, 3 La and 5 Bi, and corners with 12 Ba. Through its 6 O, La shares faces with 8 Ba, and corners with 6 Bi. Through its 6 O, Bi shares faces with 8 Ba, and corners with 3 La and 3 Bi (Bi–O–Bi 180°).", "No lower state came from starting with parallel spins.", "Its Fermi level lies about 1.4 eV above a gap of about 0.5 eV, with 1 electron between them for every 15 atoms.", "By the formula's charges, its Bi has a partly filled s shell, so in the real crystal those ions may split into two valences and open a gap. In our tests BaBiO₃, SrBiO₃ and BiO₂ were metals with one Bi site, but had gaps in lower forms with two."]}, "run_times": {"relaxation_and_ground_state": ["The learned potential PET-MAD, first guess at the structure, which DFT may not use (15 atoms): 15 s on 4 vCPUs (AMD EPYC).", "r²SCAN single point, 4 runs (15 atoms): from 9 s (100 k-points, light settings) to 15 s (100 k-points, spin-polarised, light settings) on 4 vCPUs (AMD EPYC), summing to 51 s.", "r²SCAN single point (15 atoms, 448 k-points): 10 s on 16 vCPUs (AMD EPYC).", "r²SCAN relaxation (15 atoms, 144 k-points, 6 steps): 10 s on 16 vCPUs (AMD EPYC).", "r²SCAN single point with band energies (15 atoms, 240 k-points, bands at 117 k-points): 15 s on 16 vCPUs (AMD EPYC).", "r²SCAN single point with density of states (15 atoms, 100 k-points, 800-point k-mesh for the density of states): 11 s on 16 vCPUs (AMD EPYC).", "r²SCAN+SOC single point with density of states (15 atoms, 100 k-points, 800-point k-mesh for the density of states): 34 s on 16 vCPUs (AMD EPYC).", "Together these used 26 vCPU-minutes."]}}